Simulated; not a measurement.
{"formula": "Pa6PS5", "space_group": "C2/m", "property": "band gap", "method": {"name": "HSE06, without phonons or spin–orbit coupling", "program": "dft", "known_error": "In our tests HSE06 left no gap in two magnets that are measured to have one of about 1 eV or more."}, "notes": ["The calculation keeps the crystal's symmetry, so it could miss a gap that needs orbitals or charges to order, or atoms to pair.", "The remaining notes are on the crystal's structure and ground state.", "Few compounds of Pa have been made, so a missing competing phase is likelier than usual.", "DFT can miss strong correlation in the 5f bands of protactinium, so the real states at the Fermi level may be quite different."], "caution": "Some of these results are doubtful; see the notes after them.", "structure": {"cell": {"a": 6.533, "b": 11.941, "c": 6.924, "beta": 110.52}, "sites": [["Pa", "4i", 0.2524, 0, 0.7515], ["Pa", "8j", 0.2484, 0.3332, 0.7489], ["P", "2a", 0, 0, 0], ["S", "2d", 0, 0.5, 0.5], ["S", "4g", 0, 0.3326, 0], ["S", "4h", 0, 0.1647, 0.5]], "relaxed_in": "r²SCAN", "starting_structure": "a calculated one from the Alexandria database"}, "values": {"band_gap_eV": 0.0, "sizes_of_the_largest_moments_within_atomic_spheres_μB": {"Pa": 0.81}}, "ground_state": {"method": "r²SCAN", "program": "dft", "energy_above_hull_meV_per_atom": 0, "band_gap_eV": 0.0, "band_gap_with_spin_orbit_eV": 0.0, "magnetic_order": "ferromagnetic", "kind_of_order_is_decided_in_this_method": false}, "notes_on_the_results": {"notes": ["Neither spin has a gap at the Fermi level in HSE06.", "HSE06's state is the lower of two that were found with the d or f orbitals filled differently, by 18 meV per atom.", "HSE06's run for the gap ends with other moments than the ground state's: the net moment per formula unit goes from 2.02 to 6.23 μB.", "The remaining notes are on the crystal's structure and ground state.", "The magnetic order is undecided, since the lowest states are too close to rank with confidence. DFT often gives a metal weak moments that the real one lacks, so this one's may not be real.", "The moments vanish in a run with spin–orbit coupling, so the magnetic order that is given may exist only without it."]}, "run_times": {"this_property": ["HSE06 single point with band energies, 2 runs (12 atoms, 4×4×4 k-mesh, bands at 11 k-points, spin-polarised): 10 to 17 min each on 16 vCPUs.", "PBEsol+U single point, with its SCF unconverged, 2 runs (12 atoms, 12 k-points, spin-polarised): 61 s to 2.3 min each on 4 vCPUs (AMD EPYC).", "PBEsol+U single point, 3 runs (12 atoms, 12 k-points, spin-polarised): 8 s to 1.7 min each on 4 vCPUs (AMD EPYC), summing to 2.0 min.", "PBEsol+U search for the lowest filling of the orbitals (12 atoms, 12 k-points, spin-polarised, light settings): 2.1 min on 4 vCPUs (AMD EPYC).", "Together these used 7.7 vCPU-hours."]}}